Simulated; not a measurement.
{"formula": "Ba2PtIn", "space_group": "Cm", "property": "plasma frequency and Fermi velocity", "method": {"name": "r²SCAN+rVV10", "program": "The DFT code and BoltzTraP2 26.3.1", "known_error": "In our tests on 28 metals, its plasma frequencies missed the measured ones by 13% in the median and were mostly too high, most of all in the magnets Fe and FeSn, at 1.7 and 2.6 times the measured."}, "notes": ["BoltzTraP2 interpolated the bands from 1024 irreducible k-points. The sums over the Fermi surface are at 300 K, without spin–orbit coupling. The plasma frequency is Drude's, unscreened. All electrons are taken to have one mean free path λ, which isn't calculated. Correlations that make electrons heavier are left out."], "values": {"plasma_frequency_eV": 2.76, "rms_fermi_velocity_1e5_m_per_s": 3.71, "resistivity_times_mean_free_path_1e-16_ohm_m2": 27.4, "lowest_plasma_frequency_eV": 2.34, "highest_plasma_frequency_eV": 3.21, "resistivity_times_mean_free_path_along_best_axis_1e-16_ohm_m2": 20.4, "resistivity_times_mean_free_path_along_worst_axis_1e-16_ohm_m2": 35.4}, "structure": {"cell": {"a": 8.738, "b": 4.422, "c": 8.794, "beta": 106.59}, "sites": [["Ba", "2a", 0, 0, 0], ["Ba", "2a", 0.1471, 0, 0.507], ["Pt", "2a", 0.447, 0, 0.2532], ["In", "2a", 0.7617, 0, 0.2534]], "relaxed_in": "r²SCAN+rVV10", "starting_structure": "a calculated one from the Alexandria database"}, "ground_state": {"method": "r²SCAN+rVV10", "program": "dft", "energy_above_hull_meV_per_atom": 106, "magnetic_order": "none"}, "notes_on_the_results": {"notes": ["The plasma frequency is 3.21 eV along a, 2.64 normal to the ab plane and 2.34 along b, with a root mean square of 2.76. On their own k-mesh, these sums have 0.86 states per eV and atom at the Fermi level.", "The resistivity times λ is 20.4 × 10⁻¹⁶ Ω m² along a, 31.1 normal to the ab plane and 35.4 along b, with a harmonic mean of 27.4."]}, "run_times": {"this_property": ["r²SCAN+rVV10 single point with band energies, 5 runs (4 atoms, 288 k-points): from 12 s (bands at 146 k-points) to 19 s (bands at 1,024 k-points) on 16 vCPUs (AMD EPYC), summing to 74 s.", "BoltzTraP2, band interpolation and Boltzmann transport, 3 runs (4 atoms, 3 bands): from 3 s (146 irreducible k-points) to 6 s (1,024 irreducible k-points) on 4 vCPUs (AMD EPYC), summing to 13 s.", "Together these used 21 vCPU-minutes."]}}